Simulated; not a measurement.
{"material": "amorphous Mg₄₄Al₃₄B₁₄Si₈ oxide", "nominal_atomic_percent": {"Al": 14.66, "B": 6.03, "Mg": 18.97, "O": 56.9, "Si": 3.45}, "how_its_cells_were_made": "The learned potential PET-MAD-S 1.6 cooled 6 melts of about 100 atoms (starting temperature 3300 to 3600 K) at 92 to 100 K/ps, with its pressure corrected to DFT's, to 45% of their starting temperature, and then to 300 K in a few ps. VASP, in r²SCAN+rVV10 without spin, then relaxed each glass's atoms and volume at 0 K. Springs kept the hot anions from pairing. So fast a quench leaves more disorder than a real glass has, and the composition may really crystallise or unmix.", "cell": "Number 1 of 6. One cell's values scatter about the glass's.", "atoms_in_the_cell": {"Al": 14, "B": 6, "Mg": 19, "O": 57, "Si": 4}, "structure": {"method": "A learned potential's quench, last relaxed in r²SCAN+rVV10 by our DFT code.", "cubic_cell_side_angstrom": 10.357, "positions_angstrom": {"Al": [[5.7, 3.9, 4.85], [6.43, 0.87, 5.89], [2.12, 1.41, 6.09], [5.23, 5.27, 9.09], [8.09, 6.64, 8.31], [1.19, 5.25, 2.24], [8.95, 7.2, 2.31], [0.58, 9.78, 2.47], [3.1, 8.83, 2.69], [3.78, 9.17, 5.89], [9.03, 10.05, 5.38], [3.02, 7.17, 7.93], [5.84, 7.17, 1.29], [8.14, 10.24, 2.92]], "B": [[6.98, 6.34, 3.95], [9.47, 7.19, 5.58], [8.11, 9.39, 7.78], [7.93, 2.98, 2.77], [1.88, 3.68, 7.21], [5.33, 3.15, 7.46]], "Mg": [[0.21, 2.06, 3.75], [1.49, 7.37, 4.76], [8.83, 4.78, 4.87], [4.33, 1.34, 3.8], [2.62, 3.98, 4.29], [8.35, 5.0, 0.77], [5.09, 3.91, 1.85], [5.83, 8.34, 8.39], [9.5, 3.81, 8.79], [0.47, 5.55, 6.85], [4.04, 6.38, 3.56], [0.82, 9.13, 7.37], [5.72, 9.09, 3.79], [2.31, 4.12, 9.66], [4.88, 1.51, 9.14], [3.29, 6.63, 0.32], [0.13, 1.16, 9.73], [7.86, 8.91, 0.36], [5.24, 10.11, 0.96]], "O": [[2.11, 5.26, 0.79], [4.49, 4.45, 3.71], [7.65, 6.91, 1.15], [6.24, 1.37, 0.16], [10.25, 6.14, 5.07], [8.96, 5.55, 9.28], [2.31, 10.05, 6.36], [5.24, 5.53, 0.54], [2.5, 2.48, 7.48], [0.36, 1.72, 5.77], [8.23, 1.39, 5.98], [6.01, 2.2, 4.56], [9.9, 8.44, 5.26], [9.7, 1.98, 8.2], [2.73, 8.03, 9.45], [5.78, 8.42, 10.34], [1.91, 4.37, 6.06], [4.03, 7.51, 1.86], [5.11, 3.51, 8.82], [8.47, 3.08, 0.04], [7.91, 1.64, 2.2], [3.54, 5.7, 8.77], [1.56, 8.84, 3.52], [8.2, 6.94, 3.88], [5.63, 1.82, 7.31], [5.95, 6.9, 3.25], [9.28, 9.76, 7.2], [3.74, 8.1, 4.48], [1.5, 2.52, 0.12], [8.74, 6.8, 6.69], [1.98, 9.28, 1.18], [1.31, 3.51, 2.71], [7.08, 3.89, 2.21], [9.22, 3.87, 6.58], [4.98, 10.31, 5.34], [1.18, 10.04, 9.1], [6.88, 9.8, 7.36], [8.12, 8.39, 8.79], [5.24, 4.09, 6.53], [3.77, 0.11, 9.9], [2.14, 5.89, 3.58], [6.84, 9.49, 2.06], [4.3, 10.11, 2.68], [9.9, 5.78, 1.99], [6.9, 5.21, 4.72], [8.74, 0.42, 0.1], [6.36, 6.35, 8.35], [1.57, 7.27, 6.95], [8.92, 3.24, 3.65], [1.13, 1.11, 2.21], [9.71, 0.26, 3.75], [3.63, 2.5, 1.8], [4.28, 8.14, 7.22], [9.42, 8.88, 1.98], [2.74, 2.03, 4.61], [7.43, 9.87, 4.57], [1.07, 4.27, 8.22]], "Si": [[2.01, 2.37, 1.65], [2.44, 9.54, 9.99], [7.8, 1.68, 0.48], [9.43, 2.25, 6.65]]}}, "density": {"method": "The volume that VASP's r²SCAN+rVV10 gave after the learned potential's quench.", "known_error": "It was 4% from the measured density (root mean square) in 45 oxide glasses and dense films.", "g_per_cm3": 2.88}, "thermal_conductivity": {"method": "Calculated by the harmonic theory of Allen and Feldman, in r²SCAN+rVV10 without spin, by our plane-wave PAW DFT code. That relaxed the cell's atoms again at its volume, to 0.003 eV/Å, and found its force constants by perturbation theory, at 500 eV and Γ. They were interpolated to 4×4×4 wavevectors, with the long-ranged forces of the Born charges. A mode's diffusivity sums its couplings to the others by the heat flux, and we gave that sum's delta function a Gaussian's standard deviation of 1.4 meV, which is four spacings of the lower half of the modes. The modes have Bose–Einstein statistics, and the structure is frozen at every temperature. Anharmonicity, the long free paths of sound waves, any electrons' heat and a film's interfaces are left out.", "known_error": "It usually reads low, and it failed its check on films. For about 55 bulk oxide glasses at room temperature, it gave a median 0.8 of the measured value, and 0.65 to 1.1 for eight in ten. About a quarter of those were measured as diffusivities, which we multiplied by our own heat capacities. For 19 oxide and nitride films the median was 0.8 too, but that range was 0.5 to 1.6, and it predicted the changes between one laboratory's films no better than assuming none. In–Zn and In–Ga–Zn oxides read 0.45 to 0.75, and no oxide of Hf or Zr could be checked. Other temperatures are nearly unchecked, and the cold values can be much lower still, as Si₃N₄'s was at 100 K.", "at_300_k_w_per_m_k": 1.28, "along_x_y_and_z_at_300_k_w_per_m_k": [1.25, 1.39, 1.2], "by_temperature_w_per_m_k": {"100 K": 0.551, "150 K": 0.837, "200 K": 1.04, "250 K": 1.18, "300 K": 1.28, "400 K": 1.4, "500 K": 1.47, "600 K": 1.52}}, "dielectric_response": {"method": "Perturbation theory in r²SCAN+rVV10 by our DFT code, on a shifted 2×2×2 mesh, with the ions' part from the harmonic modes at Γ. One soft mode can dominate that part in a cell.", "known_error": "These weren't themselves checked against measurements. In 356 oxide cells both constants were a median 2% above those of a method in VASP, whose static constant erred by about 25% against measured oxides. That one was 1.6 to 1.8 times too high for five of nine films with much La or Zr, and only 0.4 to 0.6 of the four highest measured constants, those of Nb₂O₅, SrTa₂O₆, LaLuO₃ and a bismuth borate.", "electronic_dielectric_constant": 2.67, "static_dielectric_constant": 8.31, "mean_born_charges_e": {"Al": 2.69, "B": 2.08, "Mg": 2.0, "O": -1.76, "Si": 3.01}}, "run_times": ["r²SCAN+rVV10 relaxation, perturbation theory with a field and Allen–Feldman sums in our DFT code (100 atoms): 354 s on 16 vCPUs (AMD EPYC)."]}